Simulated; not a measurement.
{"formula": "CsI", "space_group": "Pm-3m", "property": "relaxed structure and ground state", "method": {"name": "rev-vdW-DF2", "program": "VASP 6.6.1", "in_general": "The crystal is relaxed with density functional theory in VASP, a plane-wave PAW code, using rev-vdW-DF2, a nonlocal van der Waals functional, with spin. DFT starts from a learned potential's guess (PET-MAD or PET-OMat) where that lies near the starting structure, and from the starting structure too where the guess goes far. A few collinear magnetic orders are tried wherever a moment survives, and the relaxation keeps the starting symmetry unless such an order lowers it. All this is at 0 K, for perfectly ordered crystals, without zero-point energy, spin–orbit coupling or a Hubbard U. VASP gives the energies, forces and stresses, and our own optimiser moves the atoms and the cell, with the stress corrected for the finite cutoff.", "caveats": ["Spin–orbit coupling, which is left out, may narrow this gap. In our tests on 207 iodides, pooled over methods from PBE and r²SCAN to hybrids and G₀W₀, it took 0.2 eV off the gap in the median, and up to 0.5."]}, "structure": {"cell": {"a": 4.537}, "sites": [["Cs", "1a", 0, 0, 0], ["I", "1b", 0.5, 0.5, 0.5]], "relaxed_in": "rev-vdW-DF2", "starting_structure": "a measured one from the Crystallography Open Database", "before_relaxation": {"space_group": "Pm-3m", "cell": {"a": 4.567}, "sites": [["Cs", "1a", 0, 0, 0], ["I", "1b", 0.5, 0.5, 0.5]]}}, "values": {"volume_Å3_per_atom": 46.71, "density_g_per_cm3": 4.62, "formation_energy_eV_per_atom": -1.61, "band_gap_eV": 3.82, "least_direct_gap_eV": 3.91, "magnetic_order": "none"}, "measured": ["Measured at an unlisted temperature: a = 4.567 Å (Wyckoff, Crystal Structures, volume 1, 1963; COD 9008790). The relaxed volume is 2.0% smaller."], "notes_on_the_results": {"notes": ["Relaxed CsI: space group Pm-3m, 2 atoms in the primitive cell, 46.71 Å³ per atom, 4.62 g/cm³", "Neighbours: Cs has 8 I at 3.93 Å [CsI₈ cube]. I has 8 Cs at 3.93 Å.", "Formation energy: −1.610 eV per atom, from bcc Cs (space group Im-3m) and solid I₂ (space group Cmce).", "Magnetism: no moments survive from a start with parallel spins.", "Band gap (rev-vdW-DF2): 3.82 eV, indirect, from M to Γ. The least direct gap is 3.91 eV, at Γ. Spin–orbit coupling, which is left out, may narrow this gap. In our tests on 207 iodides, pooled over methods from PBE and r²SCAN to hybrids and G₀W₀, it took 0.2 eV off the gap in the median, and up to 0.5."]}, "run_times": {"this_calculation": ["VASP, rev-vdW-DF2 single point (2 atoms, 54 k-points, spin-polarised, light settings): 12 s on 16 vCPUs (AMD EPYC).", "The learned potential PET-OMat, finite-difference Hessian to precondition DFT's relaxation, 2 runs (2 atoms): 9 s each on 4 vCPUs (AMD EPYC).", "VASP, rev-vdW-DF2 relaxation, 2 runs (2 atoms): 34 s (54 k-points, 4 steps) and 42 s (256 k-points, 3 steps) on 16 vCPUs (AMD EPYC).", "VASP, rev-vdW-DF2 single point with band energies (2 atoms, 5×5×5 k-mesh, bands at 71 k-points): 27 s on 16 vCPUs (AMD EPYC).", "Together these used 32 vCPU-minutes."]}}